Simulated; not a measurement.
{"formula": "C10H14N2O2S", "space_group": "P-1", "property": "band gap under pressure", "method": {"name": "r²SCAN+rVV10, from cells of slightly less and more volume with the shape and atoms relaxed, at 0 K", "program": "dft", "known_error": "In our tests of r²SCAN on nine mostly stiff crystals without moments, the gap's dE/d ln V was on average 1.0 eV from the measured one and its dE/dP 7 meV per GPa, though a soft crystal's error per GPa can be many times that."}, "notes": ["Its molecules, chains or layers are only weakly bound to one another, so the modulus, and any slope per GPa, is rough.", "The remaining notes are on the crystal's structure and ground state.", "In a crystal of molecules, the gap in r²SCAN+rVV10 was typically 35 to 45% narrower than by G₀W₀ in our tests."], "structure": {"cell": {"a": 8.029, "b": 8.129, "c": 9.824, "alpha": 76.89, "beta": 76.97, "gamma": 62.7}, "sites": [["C", "2i", -0.0143, 0.2325, 0.4473], ["C", "2i", 0.0055, 0.328, 0.3124], ["C", "2i", 0.1129, 0.1948, 0.5379], ["C", "2i", 0.1507, 0.3847, 0.2669], ["C", "2i", 0.2347, 0.9234, 0.0694], ["C", "2i", 0.2601, 0.2502, 0.4946], ["C", "2i", 0.321, 0.9807, 0.9264], ["C", "2i", 0.2767, 0.3456, 0.3584], ["C", "2i", 0.3273, 0.7265, 0.1375], ["C", "2i", 0.3996, 0.2078, 0.5909], ["H", "2i", 0.08, 0.2722, 0.0029], ["H", "2i", 0.1267, 0.8128, 0.5201], ["H", "2i", 0.098, 0.1184, 0.6425], ["H", "2i", 0.1655, 0.4569, 0.1607], ["H", "2i", 0.2212, 0.0263, 0.8511], ["H", "2i", 0.2445, 0.7029, 0.2377], ["H", "2i", 0.3441, 0.6308, 0.0676], ["H", "2i", 0.3538, 0.0976, 0.9254], ["H", "2i", 0.3299, 0.2826, 0.6821], ["H", "2i", 0.4504, 0.8648, 0.8894], ["H", "2i", 0.3923, 0.3862, 0.3237], ["H", "2i", 0.4698, 0.693, 0.1549], ["H", "2i", 0.4876, 0.7518, 0.4639], ["H", "2i", 0.5363, 0.9413, 0.3683], ["O", "2i", 0.1883, 0.4551, 0.8935], ["O", "2i", 0.2874, 0.6928, 0.7393], ["N", "2i", -0.0034, 0.2173, 0.0734], ["N", "2i", 0.083, 0.0331, 0.1384], ["S", "2i", 0.1396, 0.6384, 0.8101]], "relaxed_in": "r²SCAN+rVV10", "starting_structure": "a measured one from the Crystallography Open Database"}, "values": {"gap_slope_with_pressure_meV_per_GPa": -191, "gap_slope_with_log_volume_eV": 2.09, "least_direct_gap_slope_with_log_volume_eV": 2.09, "hydrostatic_bulk_modulus_GPa": 10.9}, "ground_state": {"method": "r²SCAN+rVV10", "program": "dft", "energy_above_hull_meV_per_atom": 225, "band_gap_eV": 3.88, "magnetic_order": "none"}, "notes_on_the_results": {"notes": ["With 2% less and more volume (steps of 0.02 in ln V), and the shape and atoms relaxed, the pressure changes by +0.24 and −0.20 GPa, which is a bulk modulus of 10.9 GPa. Each 1% of volume changes a by 0.29%, b by 0.26% and c by 0.52%, and the angles too.", "The r²SCAN+rVV10 gap changes by −43 meV when squeezed and by +40 meV when stretched, so dE/d ln V is 2.09 eV and dE/dP is −190.7 meV per GPa.", "The gap stays direct, so the least direct gap has nearly the same slope."]}, "run_times": {"this_property": ["r²SCAN+rVV10 relaxation in a fixed cell, 11 runs (58 atoms, 80 k-points): from 31 s (1 step) to 4.8 min (11 steps) on 16 vCPUs (Intel Xeon), summing to 22 min.", "r²SCAN+rVV10 single point with band energies, 3 runs (58 atoms, 18 k-points, bands at 54 k-points): 22 to 25 s each on 16 vCPUs (Intel Xeon), summing to 69 s.", "Together these used 6.1 vCPU-hours."]}}